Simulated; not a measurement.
{"formula": "Ta3SnB2", "space_group": "P6_3/mmc", "property": "Mössbauer parameters", "of": {"nucleus": "119Sn"}, "method": {"name": "r²SCAN", "program": "dft", "known_error": "In our tests its isomer shifts missed 27 measured ones by 0.12 mm/s on average, and its splittings were typically a quarter off, and too large for tin(II)."}, "notes": ["The parameters are for atoms at rest. Velocities are for the γ ray of 23.87 keV. The splitting has the sign of eQVzz, for the excited level's tabulated quadrupole moment Q of −132 mb (Stone, IAEA, INDC(NDS)-0833, 2021).", "The isomer shift is against CaSnO₃ or SnO₂, from the density at the nucleus by a straight line that is fitted to the measured shifts of 27 sites. How well it ranks similar crystals hasn't been tested.", "Spin–orbit coupling is left out, which can move the gradients at and beside Ta and Sn. In our tests it moved some heavy elements' by next to nothing, and Bi's in Bi₂Se₃ by over half.", "The remaining notes are on the crystal's structure and ground state.", "r²SCAN puts grey tin, the reference for Sn, about 0.1 eV per atom too far below white tin, the metal (against the real difference in Mehl et al., arXiv:2010.07168). So a metal's formation energy can be about 0.1 eV too high for each Sn atom, as our fit to measured intermetallics also finds, with a wide scatter. That changes its energy above the hull only where elemental Sn is a competing phase."], "structure": {"cell": {"a": 3.276, "c": 19.1}, "sites": [["Ta", "2a", 0, 0, 0], ["Ta", "4f", "1/3", "2/3", 0.1309], ["Sn", "2b", 0, 0, 0.25], ["B", "4f", "1/3", "2/3", 0.5697]], "relaxed_in": "r²SCAN", "starting_structure": "a calculated one from the Open Quantum Materials Database"}, "values": {"sites": {"Sn": {"isomer_shift_mm_per_s": 1.86, "quadrupole_splitting_mm_per_s": 1.99, "Vzz_1e21_V_per_m2": -24.0, "asymmetry": 0, "Vzz_axis": "along c"}}}, "ground_state": {"method": "r²SCAN", "program": "dft", "energy_above_hull_meV_per_atom": 79, "magnetic_order": "none"}, "notes_on_the_results": {"notes": ["By Löwdin's projections, Sn's valence shell holds 1.37 s and 2.79 p electrons, of which the p orbital along the axis of Vzz holds 1.13 electrons, and the two across it 0.83 each on average. These counts move charge from anions to cations, so they compare only between sites with like neighbours, and to about 0.03 electron. In our tests such counts followed large changes of a gradient, but not always those of about 10%. In a few test crystals an s electron was worth about +3.6 mm/s of shift, and a p electron −0.4."]}, "run_times": {"this_property": ["r²SCAN single point with electric field gradients (12 atoms, 1,444 k-points): 6 s on 16 vCPUs (AMD EPYC).", "r²SCAN single point with electric field gradients (12 atoms, 675 k-points): 11 s on 4 vCPUs (AMD EPYC).", "r²SCAN single point (12 atoms, 675 k-points): 15 s on 4 vCPUs (AMD EPYC).", "Together these used 3.3 vCPU-minutes."]}}